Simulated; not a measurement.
{"series": "The ions of ZrCpFₙ, in the gas", "what_changes": "the number of F ligands, n", "about": "These values are gathered from the members' own records, and the series may have further members that aren't given here. A pair of members is compared in the methods that have both. The methods disagree on it if two put it in opposite orders, each by more than any stated margin, and it's otherwise too close to tell if one is within that margin. Signs are counted likewise. A percentage is null where the mean size is within the margin. Agreement between methods doesn't show that they're right.", "quantities": [{"quantity": "the vertical ionisation energy, in eV", "methods_and_checks": ["Single points in PySCF, in a triple-zeta basis with diffuse functions (quadruple zeta for CCSD(T)), on ωB97X-D3(BJ) structures, with a shared spin–orbit shift and, unless the value is vertical, zero-point energy. A member may never have been made. The check that follows covers only the members that are marked as within it. On 24 measured vertical ionisation energies of transition metals' compounds (d⁰ and d¹⁰ halides and oxides, metallocenes and two carbonyls), ωB97M-V is off by a mean of 0.22 eV (2.3%), which passes the limit of 5% that was set beforehand, as do its trends."], "members": [{"member": "ZrCp", "note": "The doublet of ZrCp lies too close to its quartet to be sure of its spin.", "ωB97M-V": 5.34, "PBE0-D3(BJ)": 5.48, "r²SCAN-D4": 5.49, "B2GP-PLYP-D3(BJ)": 5.32, "CCSD(T)": 5.43}, {"member": "ZrCpF", "ωB97M-V": 6.0, "PBE0-D3(BJ)": 6.16, "r²SCAN-D4": 6.25, "B2GP-PLYP-D3(BJ)": 6.14, "CCSD(T)": 6.21}, {"member": "ZrCpF2", "ωB97M-V": 6.84, "PBE0-D3(BJ)": 6.88, "r²SCAN-D4": 6.87, "B2GP-PLYP-D3(BJ)": 6.84, "CCSD(T)": 6.9}, {"member": "ZrCpF3", "ωB97M-V": 9.84, "PBE0-D3(BJ)": 9.78, "r²SCAN-D4": 9.63, "B2GP-PLYP-D3(BJ)": 9.87}], "agreement": {"margin": 0.05, "all methods": {"on_each_member's_sign": {"agree": 4, "disagree": 0}, "on_each_pair's_order": {"agree": 6, "disagree": 0}}, "PBE0-D3(BJ) against ωB97M-V": {"on_each_member's_sign": {"agree": 4, "disagree": 0}, "on_each_pair's_order": {"agree": 6, "disagree": 0}, "mean_difference": 0.07, "mean_absolute_difference_as_percent_of_the_mean_size": 1.4, "mean_absolute_difference_in_changes_between_members_as_percent_of_their_mean_size": 5.3}, "r²SCAN-D4 against ωB97M-V": {"on_each_member's_sign": {"agree": 4, "disagree": 0}, "on_each_pair's_order": {"agree": 6, "disagree": 0}, "mean_difference": 0.055, "mean_absolute_difference_as_percent_of_the_mean_size": 2.3, "mean_absolute_difference_in_changes_between_members_as_percent_of_their_mean_size": 10.5}, "B2GP-PLYP-D3(BJ) against ωB97M-V": {"on_each_member's_sign": {"agree": 4, "disagree": 0}, "on_each_pair's_order": {"agree": 6, "disagree": 0}, "mean_difference": 0.0375, "mean_absolute_difference_as_percent_of_the_mean_size": 0.7, "mean_absolute_difference_in_changes_between_members_as_percent_of_their_mean_size": 3.6}, "CCSD(T) against ωB97M-V": {"on_each_member's_sign": {"agree": 3, "disagree": 0}, "on_each_pair's_order": {"agree": 3, "disagree": 0}, "mean_difference": 0.12, "mean_absolute_difference_as_percent_of_the_mean_size": 2.0, "mean_absolute_difference_in_changes_between_members_as_percent_of_their_mean_size": 10.0}}}, {"quantity": "the adiabatic ionisation energy, in eV", "methods_and_checks": ["Single points in PySCF, in a triple-zeta basis with diffuse functions (quadruple zeta for CCSD(T)), on ωB97X-D3(BJ) structures, with a shared spin–orbit shift and, unless the value is vertical, zero-point energy. A member may never have been made. Each ion has the lowest form that any start reached. Other isomers weren't searched for, and may lie lower. The check that follows covers only the members that are marked as within it. On 23 measured adiabatic ionisation energies of transition metals' compounds (small oxides, carbonyls, Cp compounds and three monofluorides), ωB97M-V is off by a mean of 0.22 eV (2.9%), which passes the limit of 5% that was set beforehand, as do its trends."], "members": [{"member": "ZrCp", "note": "The doublet of ZrCp lies too close to its quartet to be sure of its spin.", "ωB97M-V": 5.34, "PBE0-D3(BJ)": 5.48, "r²SCAN-D4": 5.5, "B2GP-PLYP-D3(BJ)": 5.32, "CCSD(T)": 5.44}, {"member": "ZrCpF", "ωB97M-V": 5.94, "PBE0-D3(BJ)": 6.07, "r²SCAN-D4": 6.19, "B2GP-PLYP-D3(BJ)": 6.09, "CCSD(T)": 6.15}, {"member": "ZrCpF2", "ωB97M-V": 6.76, "PBE0-D3(BJ)": 6.77, "r²SCAN-D4": 6.79, "B2GP-PLYP-D3(BJ)": 6.78, "CCSD(T)": 6.82}, {"member": "ZrCpF3", "ωB97M-V": 9.24, "PBE0-D3(BJ)": 9.2, "r²SCAN-D4": 9.08, "B2GP-PLYP-D3(BJ)": 9.31}], "agreement": {"margin": 0.05, "all methods": {"on_each_member's_sign": {"agree": 4, "disagree": 0}, "on_each_pair's_order": {"agree": 6, "disagree": 0}}, "PBE0-D3(BJ) against ωB97M-V": {"on_each_member's_sign": {"agree": 4, "disagree": 0}, "on_each_pair's_order": {"agree": 6, "disagree": 0}, "mean_difference": 0.06, "mean_absolute_difference_as_percent_of_the_mean_size": 1.2, "mean_absolute_difference_in_changes_between_members_as_percent_of_their_mean_size": 5.3}, "r²SCAN-D4 against ωB97M-V": {"on_each_member's_sign": {"agree": 4, "disagree": 0}, "on_each_pair's_order": {"agree": 6, "disagree": 0}, "mean_difference": 0.07, "mean_absolute_difference_as_percent_of_the_mean_size": 2.2, "mean_absolute_difference_in_changes_between_members_as_percent_of_their_mean_size": 10.9}, "B2GP-PLYP-D3(BJ) against ωB97M-V": {"on_each_member's_sign": {"agree": 4, "disagree": 0}, "on_each_pair's_order": {"agree": 6, "disagree": 0}, "mean_difference": 0.055, "mean_absolute_difference_as_percent_of_the_mean_size": 1.0, "mean_absolute_difference_in_changes_between_members_as_percent_of_their_mean_size": 4.5}, "CCSD(T) against ωB97M-V": {"on_each_member's_sign": {"agree": 3, "disagree": 0}, "on_each_pair's_order": {"agree": 3, "disagree": 0}, "mean_difference": 0.123, "mean_absolute_difference_as_percent_of_the_mean_size": 2.1, "mean_absolute_difference_in_changes_between_members_as_percent_of_their_mean_size": 10.6}}}, {"quantity": "the adiabatic electron affinity, in eV", "methods_and_checks": ["Single points in PySCF, in a triple-zeta basis with diffuse functions (quadruple zeta for CCSD(T)), on ωB97X-D3(BJ) structures, with a shared spin–orbit shift and, unless the value is vertical, zero-point energy. A member may never have been made. Each ion has the lowest form that any start reached. Other isomers weren't searched for, and may lie lower. The check that follows covers only the members that are marked as within it. On 36 measured adiabatic electron affinities of transition metals' compounds (mostly oxides and carbonyls, with only two halides), ωB97M-V is off by a mean of 0.20 eV (9.8%), which passes the limit of 12% that was set beforehand, as do its trends."], "members": [{"member": "ZrCp", "note": "The doublet of ZrCp lies too close to its quartet to be sure of its spin. In ωB97M-V, ZrCp⁻ is a mixture of spins (⟨S²⟩ is 2.20, against 2.00 for a pure triplet), and no energy is corrected for that.", "ωB97M-V": 0.64, "PBE0-D3(BJ)": 0.61, "r²SCAN-D4": 0.65, "B2GP-PLYP-D3(BJ)": 0.67, "CCSD(T)": 0.88}, {"member": "ZrCpF", "note": "The methods disagree on the spin of ZrCpF⁻: the doublet is lower in ωB97M-V, by up to 0.08 eV. The relaxed ZrCpF⁻ is taken as the quartet in every method.", "ωB97M-V": 0.48, "PBE0-D3(BJ)": 0.63, "r²SCAN-D4": 0.67, "B2GP-PLYP-D3(BJ)": 0.48, "CCSD(T)": 0.57}, {"member": "ZrCpF2", "ωB97M-V": 0.43, "PBE0-D3(BJ)": 0.37, "r²SCAN-D4": 0.37, "B2GP-PLYP-D3(BJ)": 0.49, "CCSD(T)": 0.56}, {"member": "ZrCpF3", "ωB97M-V": 0.19, "PBE0-D3(BJ)": 0.18, "r²SCAN-D4": 0.22, "B2GP-PLYP-D3(BJ)": 0.13}], "agreement": {"margin": 0.05, "all methods": {"on_each_member's_sign": {"agree": 4, "disagree": 0}, "on_each_pair's_order": {"agree": 4, "disagree": 0, "too_close_to_tell": 2}}, "PBE0-D3(BJ) against ωB97M-V": {"on_each_member's_sign": {"agree": 4, "disagree": 0}, "on_each_pair's_order": {"agree": 4, "disagree": 0, "too_close_to_tell": 2}, "mean_difference": 0.0125, "mean_absolute_difference_as_percent_of_the_mean_size": 14.4, "mean_absolute_difference_in_changes_between_members_as_percent_of_their_mean_size": 46.4}, "r²SCAN-D4 against ωB97M-V": {"on_each_member's_sign": {"agree": 4, "disagree": 0}, "on_each_pair's_order": {"agree": 4, "disagree": 0, "too_close_to_tell": 2}, "mean_difference": 0.0425, "mean_absolute_difference_as_percent_of_the_mean_size": 16.7, "mean_absolute_difference_in_changes_between_members_as_percent_of_their_mean_size": 55.0}, "B2GP-PLYP-D3(BJ) against ωB97M-V": {"on_each_member's_sign": {"agree": 4, "disagree": 0}, "on_each_pair's_order": {"agree": 5, "disagree": 0, "too_close_to_tell": 1}, "mean_difference": 0.0075, "mean_absolute_difference_as_percent_of_the_mean_size": 8.6, "mean_absolute_difference_in_changes_between_members_as_percent_of_their_mean_size": 27.9}, "CCSD(T) against ωB97M-V": {"on_each_member's_sign": {"agree": 3, "disagree": 0}, "on_each_pair's_order": {"agree": 2, "disagree": 0, "too_close_to_tell": 1}, "mean_difference": 0.153, "mean_absolute_difference_as_percent_of_the_mean_size": 29.7, "mean_absolute_difference_in_changes_between_members_as_percent_of_their_mean_size": 71.4}}}, {"quantity": "the peak of the total cross section for ionisation by electrons, in Å²", "methods_and_checks": ["The binary-encounter-Bethe (BEB) model, on PySCF's Hartree–Fock orbitals with its threshold moved to DFT's ionisation energy, or on G₀W₀'s levels from ωB97X-D3(BJ). Both have core potentials beyond Ne. On 1 measured peak cross section of a transition metal's compound, BEB on Hartree–Fock's levels is off by 0.30 Å² (2.0%), but that is too few to judge."], "members": [{"member": "ZrCp", "note": "The doublet of ZrCp lies too close to its quartet to be sure of its spin.", "BEB on Hartree–Fock's levels": 18.8, "BEB on G₀W₀'s levels": 20.4}, {"member": "ZrCpF", "BEB on Hartree–Fock's levels": 16.2, "BEB on G₀W₀'s levels": 18.6}, {"member": "ZrCpF2", "BEB on Hartree–Fock's levels": 15.9, "BEB on G₀W₀'s levels": 18.2}, {"member": "ZrCpF3", "BEB on Hartree–Fock's levels": 15.6, "BEB on G₀W₀'s levels": 18.2}], "agreement": {"BEB on G₀W₀'s levels against BEB on Hartree–Fock's levels": {"on_each_member's_sign": {"agree": 4, "disagree": 0}, "on_each_pair's_order": {"agree": 5, "disagree": 0, "too_close_to_tell": 1}, "mean_difference": 2.22, "mean_absolute_difference_as_percent_of_the_mean_size": 13.4, "mean_absolute_difference_in_changes_between_members_as_percent_of_their_mean_size": 31.3}}}, {"quantity": "the mean static electronic polarisability, in Å³", "methods_and_checks": ["ωB97M-V without its VV10 term, in PySCF, with all electrons in x2c-TZVPPall and diffuse functions. The polarisability is the electronic part alone, from the dipole in small static fields. The check that follows covers only the members that are marked as within it. On 16 measured polarisabilities (of hydrides, halides, three metallocenes and OsO4), ωB97M-V is off by a mean of 0.31 Å³ (3.6%), which passes the limit of 6% that was set beforehand, as do its trends."], "members": [{"member": "ZrCp", "note": "The doublet of ZrCp lies too close to its quartet to be sure of its spin.", "ωB97M-V": 30.4}, {"member": "ZrCpF", "ωB97M-V": 16.5}, {"member": "ZrCpF2", "ωB97M-V": 13.6}, {"member": "ZrCpF3", "ωB97M-V": 12.7}]}]}